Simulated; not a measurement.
{"formula": "Nb6Co7", "space_group": "R-3m", "property": "surface energy and work function", "of": {"face": "(0 0 0 1)", "terminations": ["3 Co, with Nb at 1.13 Å beneath it as cut", "Nb, with Co at 0.38 Å beneath it as cut"]}, "method": {"name": "r²SCAN on a slab", "program": "dft", "known_error": "In our r²SCAN tests on four faces of Fe and Ni, work functions were 0.25 to 1.0 eV too low, and Fe's mean surface energy matched measurement; other magnets' are untested."}, "notes": ["The slab was started in the crystal's magnetic order, and no other was tried at the face.", "The surface stress is rough: in our test on one face of a metal, it went from 0.8 to 1.9 N/m with the mesh and the thickness.", "The moments are sizes, for each element's outermost atoms, however deep those lie. Each is within a sphere whose radius is about 0.4 of its atom's shortest bond, so a change in that bond at the face changes the value by that alone.", "The cut breaks 44.1 Nb–Co (2.75 to 2.91 Å), 14.7 Co–Co (2.44 Å) and 4.9 Nb–Nb (2.73 Å) bonds per nm², for the two new faces together.", "The slab's two sides differ, so its energy and stress are their means, and any pair of numbers is in the order of the terminations.", "The slab is bare and stoichiometric. A learned potential (PET-OMat) chose its cut and starting positions, from which r²SCAN relaxed it, with its middle held. A reconstruction may have been missed, and no other thickness was tried.", "The remaining notes are on the crystal's structure and ground state.", "r²SCAN puts the magnetic metals Cr, Fe and Co too low in energy beside many of their compounds, so one that has been made can seem unstable, most of all where that element is among its competing phases.", "r²SCAN can give a metal moments that are too large, or that the real one lacks, and can choose the wrong order."], "caution": "Some of these results are doubtful; see the notes after them.", "values": {"mean_surface_energy_J_per_m2": 2.62, "work_function_eV": [4.89, 4.41], "mean_tensile_surface_stress_averaged_over_directions_N_per_m": 1.5, "outer_atoms_move_out_from_slab_middle_A": [{"Co": -0.2}, {"Nb": -0.28}], "moment_within_spheres_of_topmost_atoms_μB": [{"Co": 1.27}, {"Co": 1.75}], "their_moment_within_spheres_in_the_crystal_μB": [{"Co": 1.47}, {"Co": 1.9}]}, "structure": {"cell": {"a": 4.857, "c": 26.46}, "sites": [["Nb", "6c", 0, 0, 0.1685], ["Nb", "6c", 0, 0, 0.3478], ["Nb", "6c", 0, 0, 0.451], ["Co", "3a", 0, 0, 0], ["Co", "18h", 0.1681, 0.8319, 0.925]], "relaxed_in": "r²SCAN", "starting_structure": "a calculated one from the Materials Project", "slab": {"atoms": 26, "thickness_A": 17.6, "surface_cell": {"a": 4.86, "b": 4.86, "gamma": 120.0}}}, "ground_state": {"method": "r²SCAN", "program": "dft", "energy_above_hull_meV_per_atom": 37, "magnetic_order": "antiferromagnetic", "kind_of_order_is_decided_in_this_method": false}, "notes_on_the_results": {"notes": ["The final run leaves forces of up to 0.35 eV/Å, so the slab isn't fully relaxed.", "The remaining notes are on the crystal's structure and ground state.", "The magnetic order is undecided, since the lowest states are too close to rank with confidence."]}, "run_times": {"this_property": ["The learned potential PET-OMat, first guess at the structure, which DFT may not use (26 atoms): 10 s on 4 vCPUs (AMD EPYC).", "The learned potential PET-OMat, screening and relaxations of candidate slabs, 3 runs (at most 96 atoms): from 50 s (1 face) to 1.7 min (6 faces) on 16 vCPUs (Intel Xeon), summing to 3.5 min.", "r²SCAN relaxation in a fixed cell, 2 runs (spin-polarised, cell with vacuum, 6 steps): 6.3 min (26 atoms, 64 k-points) and 3.7 h (78 atoms, 16 k-points) on 16 vCPUs (AMD EPYC).", "r²SCAN single point, 2 runs (26 atoms, spin-polarised): 4.5 min (144 k-points, cell with vacuum) and 14 min (576 k-points) on 16 vCPUs (Intel Xeon).", "r²SCAN single point, 2 runs (spin-polarised): 6.3 min (26 atoms, 612 k-points) and 16 min (78 atoms, 36 k-points, cell with vacuum) on 32 vCPUs (AMD EPYC).", "r²SCAN relaxation in a fixed cell, unfinished, 2 runs (78 atoms, 24 k-points, spin-polarised, cell with vacuum): 8.3 h each on 16 vCPUs (AMD EPYC).", "r²SCAN relaxation in a fixed cell, with its SCF unconverged, 2 runs (78 atoms, 16 k-points, spin-polarised, cell with vacuum): 4.2 to 6.7 h each on 16 vCPUs (AMD EPYC).", "r²SCAN relaxation in a fixed cell, out of memory (78 atoms, 16 k-points, spin-polarised, cell with vacuum): 7 s on 32 vCPUs (AMD EPYC).", "Together these used 519 vCPU-hours.", "These runs were for 5 cuts of its faces together."]}}